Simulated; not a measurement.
{"material": "amorphous Ga₃₀As₂₁Se₄₉", "nominal_atomic_percent": {"As": 21.0, "Ga": 30.0, "Se": 49.0}, "how_its_cells_were_made": "A learned potential (a NEP) cooled 6 melts of about 100 atoms (starting temperature 1200 K) at 0.7 K/ps, under 0.3 GPa, and another, PET-MAD, annealed them. VASP, in r²SCAN+rVV10 without spin, then relaxed each glass's atoms and volume at 0 K. The melts were cooled under a load, which was chosen to bring six trial glasses near their measured densities. So fast a quench leaves more disorder than a real glass has, and the composition may really crystallise or unmix.", "cells": 6, "density": {"method": "The volume that VASP's r²SCAN+rVV10 gave after the learned potential's quench.", "known_error": "It was about 4% under the measured density in 32 chalcogenide glasses and films.", "g_per_cm3": 4.73}, "thermal_conductivity": {"method": "Calculated by the harmonic theory of Allen and Feldman, in r²SCAN+rVV10 without spin, by our plane-wave PAW DFT code. That relaxed each cell's atoms again at its volume, to 0.003 eV/Å, and found its force constants by perturbation theory, at 420 eV and Γ. They were interpolated to 4×4×4 wavevectors, with the long-ranged forces of the Born charges. Those forces are left out in cell 6, where the filled and empty levels at that k-point, which may be a defect's, lie within 0.5 eV, and the levels there are smeared by 0.05 eV. A mode's diffusivity sums its couplings to the others by the heat flux, and we gave that sum's delta function a Gaussian's standard deviation of 0.49 to 0.52 meV, which is four spacings of the lower half of the modes. The modes have Bose–Einstein statistics, and the structure is frozen at every temperature. Anharmonicity, the long free paths of sound waves, any electrons' heat and a film's interfaces are left out.", "known_error": "It usually reads low, and it failed its check on changes. For about 35 chalcogenide glasses and films at room temperature, it gave a median of about 0.75 of the measured value, and 0.6 to 1.15 for eight in ten. Most bulk selenides read about 0.7, as did Ge₂Sb₂Te₅, the best-measured film, while one laboratory's films and two Te-rich glasses mostly read high. It followed the changes among bulk Ge–Ga–Se glasses, but among like tellurides it did worse than assuming none. Other temperatures are unchecked, and many such glasses soften or crystallise below 600 K.", "numerical_tests": "In tests on about ten chalcogenide cells, another k-point moved the value at 300 K by up to 4%, and the recommended 500 eV by about 1% at most. Leaving out the Born charges' forces lowered it by 2 to 6%. VASP's force constants, with our own sum, gave 7% more in one cell. Twice the atoms moved GeSe₂'s by −1 ± 3%.", "at_300_k_w_per_m_k": 0.212, "its_standard_error_over_the_cells": 0.005, "by_cell_at_300_k_w_per_m_k": {"1": 0.215, "2": 0.219, "3": 0.195, "4": 0.197, "5": 0.224, "6": 0.219}, "thermal_diffusivity_at_300_k_mm2_per_s": 0.143, "by_temperature_w_per_m_k": {"100 K": 0.18, "150 K": 0.198, "200 K": 0.205, "250 K": 0.209, "300 K": 0.212, "400 K": 0.214, "500 K": 0.215, "600 K": 0.216}}, "minimum_thermal_conductivity": {"method": "Cahill and Pohl's formula, for comparison, with the speeds of sound from Voigt's averages of VASP's r²SCAN+rVV10 elastic constants. For those a learned potential proposed how the ions follow a strain.", "known_error": "It reads high. For about 35 chalcogenides, the value at 300 K was a median 1.3 times the measured one, and 1.1 to 2.1 for eight in ten. Such cells' Young's moduli average about 14% under the measured ones, so the speeds are probably a little low.", "longitudinal_and_transverse_speeds_km_per_s": [3.03, 1.71], "at_300_k_w_per_m_k": 0.39, "at_high_temperature_w_per_m_k": 0.4}, "thermodynamics": {"method": "Our harmonic sums over the same r²SCAN+rVV10 modes of our DFT code, at constant volume.", "known_error": "They weren't checked against measurements. They leave out anharmonicity, expansion, the glass transition and the configurational entropy.", "heat_capacity_j_per_g_k": {"100 K": 0.221, "150 K": 0.27, "200 K": 0.293, "250 K": 0.306, "300 K": 0.313, "400 K": 0.321, "500 K": 0.324, "600 K": 0.326}, "vibrational_entropy_at_300_k_j_per_k_and_mole_of_atoms": 37.8, "zero_point_energy_mev_per_atom": 28.6}, "vibrations": {"method": "Our sums over the same harmonic r²SCAN+rVV10 modes and Allen–Feldman diffusivities of our DFT code, with the cells pooled. A participation ratio is 1 where all atoms share a mode's energy equally.", "known_error": "They weren't checked against measurements. In four cells of various glasses, VASP's wavenumbers agreed within about 5 cm⁻¹ (root mean square). So small a cell describes the lowest band poorly, and overstates a localised mode's participation ratio.", "columns": ["per cent of the modes", "their mean diffusivity in mm²/s", "per cent of the conductivity at 300 K", "their mean participation ratio at Γ", "per cent of the infrared intensity at Γ, by the Born charges of cells 1, 2, 3, 4 and 5"], "by_wavenumber_per_cm": {"0 to 20": [0.6, 1.186, 5.5, 0.09, 0.0], "20 to 40": [5.0, 0.411, 15.1, 0.42, 0.7], "40 to 60": [8.7, 0.275, 17.6, 0.45, 1.2], "60 to 80": [11.2, 0.221, 18.2, 0.49, 2.6], "80 to 100": [10.1, 0.189, 13.9, 0.51, 2.8], "100 to 120": [8.3, 0.14, 8.4, 0.47, 3.0], "120 to 140": [4.5, 0.081, 2.6, 0.34, 2.0], "140 to 160": [3.4, 0.054, 1.3, 0.22, 2.4], "160 to 180": [5.8, 0.066, 2.7, 0.25, 6.0], "180 to 200": [6.9, 0.058, 2.8, 0.24, 11.1], "200 to 220": [7.1, 0.058, 2.8, 0.26, 15.5], "220 to 240": [8.8, 0.059, 3.5, 0.26, 17.6], "240 to 260": [8.5, 0.056, 3.1, 0.26, 14.5], "260 to 280": [6.5, 0.04, 1.7, 0.17, 11.2], "280 to 300": [3.7, 0.035, 0.8, 0.1, 7.2], "300 to 320": [1.1, 0.014, 0.1, 0.06, 2.0], "320 to 340": [0.1, 0.0, 0.0, 0.03, 0.1]}}, "dielectric_response": {"method": "Perturbation theory in r²SCAN+rVV10 by our DFT code, on one shifted k-point, with the ions' part from the harmonic modes at Γ. One soft mode can dominate that part in a cell, so these are medians over cells 1, 2, 3, 4 and 5.", "known_error": "These weren't checked against measurements, and defect levels in a quenched cell's gap can inflate them. In 99 chalcogenide cells the electronic constant was a median 6% above that of a method in VASP, and the static one 9%. In cells 1 and 2, the program warned that the k-points may be too few for this response.", "electronic_dielectric_constant": 8.44, "static_dielectric_constant": 12.9, "mean_born_charges_e": {"As": 0.43, "Ga": 2.53, "Se": -1.73}}, "run_times": ["r²SCAN+rVV10 relaxation, perturbation theory with a field and Allen–Feldman sums in our DFT code, 5 runs (98 to 102 atoms): 2,706 to 3,469 s each on 16 vCPUs (AMD EPYC).", "r²SCAN+rVV10 relaxation, perturbation theory and Allen–Feldman sums in our DFT code (102 atoms): 3,092 s on 16 vCPUs (AMD EPYC)."]}